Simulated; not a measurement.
{"formula": "Rb6CdBr8", "space_group": "Fm-3m", "property": "band gap", "method": {"name": "HSE06, without phonons or spin–orbit coupling, but for the values that name the coupling", "program": "dft"}, "notes": ["The change that spin–orbit coupling makes to the gap is from HSE06 made self-consistent with it."], "structure": {"cell": {"a": 13.507}, "sites": [["Rb", "24d", 0, 0.25, 0.25], ["Cd", "4a", 0, 0, 0], ["Br", "8c", 0.25, 0.25, 0.25], ["Br", "24e", 0.2091, 0, 0]], "relaxed_in": "r²SCAN+rVV10", "starting_structure": "a calculated one, made by putting other elements into a structure from the Materials Project or the Crystallography Open Database and relaxing it with the learned potential PET-OMat"}, "values": {"band_gap_eV": 4.61, "gap_type": "indirect, but nearly direct", "valence_top_at": "X", "conduction_bottom_at": "Γ", "least_direct_gap_eV": 4.63, "least_direct_gap_at": "Γ", "band_gap_with_spin_orbit_eV": 4.51, "gap_type_with_spin_orbit": "indirect", "least_direct_gap_with_spin_orbit_eV": 4.58}, "ground_state": {"method": "r²SCAN+rVV10", "program": "dft", "energy_above_hull_meV_per_atom": 37, "band_gap_eV": 3.94, "magnetic_order": "none"}, "notes_on_the_results": {"on_the_method": {"known_error": "In our tests on ten ionic halides to which it gave 4 to 6 eV, HSE06 was 1.1 to 2.6 eV narrower than the measured band gap."}}, "run_times": {"this_property": ["HSE06 single point with band energies (15 atoms, 2×2×2 k-mesh, bands at 1 k-point): 12 s on 16 vCPUs (AMD EPYC).", "r²SCAN+SOC single point with band energies (15 atoms, 2×2×2 k-mesh, with a search for the band edges over many further k-points): 10 s on 16 vCPUs (AMD EPYC).", "HSE06+SOC single point (15 atoms, 2×2×2 k-mesh): 46 s on 16 vCPUs (AMD EPYC).", "r²SCAN single point, 2 runs (15 atoms): 7 s (16 k-points) and 11 s (4×4×4 k-mesh) on 4 vCPUs (AMD EPYC).", "r²SCAN single point with band energies, 2 runs (15 atoms, 16 k-points): 10 s (bands at 11 k-points) and 14 s (bands at 22 k-points) on 4 vCPUs (AMD EPYC).", "Together these used 21 vCPU-minutes."]}}